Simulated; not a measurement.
{"formula": "MnPd", "space_group": "P4/mmm", "property": "relaxed structure and ground state", "method": {"name": "revPBE+D3", "program": "dft", "in_general": "The crystal is relaxed with density functional theory in a plane-wave PAW code, using revPBE+D3, with spin. That is revPBE, a GGA functional, with the D3(BJ) correction for dispersion forces. DFT starts from a learned potential's guess (PET-MAD or PET-OMat) where that lies near the starting structure, and from the starting structure too where the guess goes far. A few collinear magnetic orders are tried wherever a moment survives, and the relaxation keeps the starting symmetry unless such an order lowers it. All this is at 0 K, for perfectly ordered crystals, without zero-point energy, spin–orbit coupling or a Hubbard U."}, "values": {"volume_Å3_per_atom": 13.96, "density_g_per_cm3": 9.6, "formation_energy_eV_per_atom": -0.275, "band_gap_eV": 0.0, "magnetic_order": "antiferromagnetic", "net_spin_moment_μB_per_formula_unit": 0.0, "largest_atomic_spin_moment_μB": 3.71}, "structure": {"cell": {"a": 2.762, "c": 3.66}, "sites": [["Mn", "1a", 0, 0, 0], ["Pd", "1d", 0.5, 0.5, 0.5]], "relaxed_in": "revPBE+D3", "starting_structure": "a calculated one from the Materials Project", "before_relaxation": {"space_group": "Pm-3m", "cell": {"a": 3.11}, "sites": [["Mn", "1a", 0, 0, 0], ["Pd", "1b", 0.5, 0.5, 0.5]]}}, "measured": ["Measured at an unlisted temperature: a = 2.877 Å and c = 3.585 Å (Philosophical Magazine, Serie 8 16, 1063, 1967; COD 1522067). The relaxed volume is 5.9% smaller."], "notes_on_the_results": {"notes": ["Relaxed MnPd: space group P4/mmm, 2 atoms in the primitive cell, 13.96 Å³ per atom, 9.60 g/cm³", "The crystal began in space group Pm-3m with 2 atoms in the primitive cell, and lost some of that symmetry.", "Neighbours: Mn has 8 Pd at 2.68 Å and 4 Mn at 2.76 Å [cuboctahedron]. Pd has 8 Mn at 2.68 Å and 4 Pd at 2.76 Å [cuboctahedron].", "Formation energy: −0.275 eV per atom, from antiferromagnetic γ-Mn (space group I4/mmm, not its usual form) and fcc Pd (space group Fm-3m).", "Magnetism: antiferromagnetic, with no net moment. Spins are opposed in all of the Mn–Mn pairs at 2.76 Å and in none at 3.66 Å. The spins form alternating (110) layers, 2.0 Å apart. The moments within atomic spheres, whose radii are about 0.4 of each atom's shortest bond and so grow with it, are Mn ±3.71 μB.", "This is the lowest state found from eight collinear starts. On the structure relaxed from parallel spins, rougher runs with fewer k-points give the states these energies in meV per Mn, by the share of Mn–Mn pairs that are opposed: all at 3.08 Å and none at 4.35 Å, −78; 2/3 at 3.08 Å and half at 4.35 Å, −54; this order (2/3 at 3.08 Å and 2/3 at 4.35 Å), −53; 1/3 at 3.08 Å and 2/3 at 4.35 Å, −39; parallel, 0. With each relaxed and with the full k-points, this state lies 308 meV per Mn below parallel spins. The order that is lowest in the list was relaxed too, and ended clearly higher. The list leaves out further states, from −39 up.", "This order ends lower than in the list, after a relaxation that strains the crystal by up to 17.4%.", "Band gap (revPBE+D3): none, so it is a metal. Its electrons could fill whole bands, but these overlap the next by at least 1.64 eV. The density of states at the Fermi level, averaged over about 0.1 eV, is 0.16 per eV per atom."]}, "run_times": {"this_calculation": ["revPBE+D3 single point, 10 runs (spin-polarised): from 1 s (2 atoms, 500 k-points) to 12 s (4 atoms, 1,024 k-points, light settings) on 4 vCPUs, summing to 53 s.", "revPBE+D3 relaxation, 5 runs (spin-polarised): from 10 s (4 atoms, 9×9×9 k-mesh, 4 steps) to 30 s (2 atoms, 6,750 k-points, 4 steps) on 4 vCPUs, summing to 1.7 min.", "revPBE+D3 relaxation (4 atoms, 3,744 k-points, spin-polarised, 6 steps): 30 s on 16 vCPUs (Intel Xeon).", "revPBE+D3 single point with band energies (4 atoms, 3,744 k-points, bands at 322 k-points, spin-polarised): 35 s on 4 vCPUs (Intel Xeon).", "s-dftd3, D3 dispersion energies at several volumes (4 atoms): 1 s on 4 vCPUs (AMD EPYC).", "Together these used 21 vCPU-minutes."]}}